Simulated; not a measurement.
{"formula": "SiC", "space_group": "P3m1", "property": "point defect", "of": {"defect": "C vacancy", "site": ["C", "1c", "2/3", "1/3", 0.9503]}, "method": {"name": "r²SCAN supercell at one k-point, searched from several starting structures in PBEsol, corrected for its size, and set against HSE06's band edges", "program": "VASP 6.6.1, with our DFT code for the band edges and the permittivity, and pydefect 0.10.1 for the correction", "known_error": "Seven anion vacancies' levels were 0.6 eV from measured ones on average; formation energies were 0.5 eV off for Schottky and Frenkel pairs, nearly all in halides, and a like calculation of neutral oxygen vacancies was 0.8 eV off."}, "notes": ["The remaining notes are on the crystal's structure and ground state.", "The gap in r²SCAN is typically 20 to 30% too narrow, by our tests."], "caution": "Some of these results are doubtful; see the notes after them.", "values": {"host_band_gap_eV": 2.63, "stable_charges": [2, 1, 0], "transition_levels": [{"charges": "+2/+1", "above_valence_band_eV": 1.62, "below_conduction_band_eV": 1.01}, {"charges": "+1/0", "above_valence_band_eV": 1.88, "below_conduction_band_eV": 0.75}], "formation_energy_with_fermi_level_at_valence_band_top_eV": {"+2": 0.75, "+1": 2.38, "0": 4.26, "-1": 7.1, "-2": 10.0}, "formation_energy_with_fermi_level_in_mid_gap_eV": 3.39, "growth_for_these_energies": {"favours_the_defect": "most", "chemical_potentials_from_elements_at_0_K_eV": {"C": -0.6}, "in_equilibrium_with": ["elemental Si"]}, "opposite_growth": {"chemical_potentials_from_elements_at_0_K_eV": {"C": 0.0}, "in_equilibrium_with": ["elemental C"], "adds_to_formation_energy_eV": 0.6}, "unpaired_electrons": {"+2": 0, "+1": 1, "0": 0}, "capture_of_a_carrier": {"charge_before": 1, "captures": "hole", "zero_phonon_line_eV": 1.62, "relaxation_energy_eV": 0.62, "mean_phonon_energy_meV": 61, "huang_rhys_factor": 10.1, "classical_barrier_to_nonradiative_capture_eV": 0.41, "emission_peak_if_radiative_eV": 1.01, "emission_width_at_300_K_eV": 0.5}}, "structure": {"cell": {"a": 3.078, "c": 12.593}, "sites": [["Si", "1a", 0, 0, 0], ["Si", "1a", 0, 0, 0.4005], ["Si", "1b", "1/3", "2/3", 0.2001], ["Si", "1b", "1/3", "2/3", 0.6005], ["Si", "1c", "2/3", "1/3", 0.8003], ["C", "1a", 0, 0, 0.15], ["C", "1a", 0, 0, 0.5509], ["C", "1b", "1/3", "2/3", 0.3505], ["C", "1b", "1/3", "2/3", 0.7505], ["C", "1c", "2/3", "1/3", 0.9503]], "relaxed_in": "r²SCAN", "starting_structure": "a calculated one from the Materials Project"}, "ground_state": {"method": "r²SCAN", "program": "our DFT code", "energy_above_hull_meV_per_atom": 0, "magnetic_order": "none"}, "notes_on_the_results": {"notes": ["Charges from +4 to −2 were calculated, in a supercell of 120 atoms whose images lie 10.7 Å apart. There, at one mean-value k-point, away from Γ, VASP relaxed 20 defect structures with PBEsol, and then, with r²SCAN, the best at each charge that the defect held. A relaxation stops, often at its first step in the second functional, once it is predicted to gain under 4 meV more in the first or 8 meV in the second, and that gain is counted. One that runs out of steps may have up to 50 meV left. The size correction (after Kumagai and Oba) uses a static permittivity of 9.8 to 10.2 by axis. Of three sites it is on the one that is lowest at a charge of +4, by 0.23 and 0.26 eV in PBEsol. Its other charges were started only there, and on another site its levels may differ. Of the five sites that C has, only three were calculated.", "Aligned by the mean electrostatic potential, HSE06's valence-band top lies 0.49 eV below r²SCAN's, and its conduction-band bottom 0.02 eV above r²SCAN's, whose gap is 2.12 eV with the supercell's settings. Unless it is said below, a deep level stays put while those edges move, so its depth changes by that edge's shift.", "No negative state was found to be stable in the gap (though the crossing (0/−1) lies only 0.20 eV inside the conduction band).", "At a charge of +2, its 4 nearest Si (at first 1.89 Å away) move about 0.1 Å outwards. At a charge of +1, with one unpaired electron and 55% of the atoms' spin on four Si, its 4 nearest Si (at first 1.89 Å away) move about 0.05 Å outwards. At a charge of 0, its 4 nearest Si (at first 1.89 Å away) move about 0.05 Å inwards.", "At a charge of −2 it or the atoms near it can rearrange, but the best such structure that was found misses being stable by 0.47 eV where it comes nearest: its 4 nearest Si (at first 1.89 Å away) move by up to 0.6 Å inwards.", "At a charge of +1 the defect can capture a hole from the valence-band top, which frees 1.62 eV. The atoms then move, by 1.6 amu^½ Å in mass-weighted distance, and give 0.62 eV to phonons, so the emission peaks at 1.01 eV. Of that relaxation, 0.09 eV is the correction for the cell's size, mostly for the ions' polarisation beyond it. The motion and its forces are only those within the cell. By the forces that set off that motion, the phonons' mean energy is 61 meV, and so the Huang–Rhys factor is 10. That makes the band 0.46 eV wide at half its height in the cold, and 0.50 eV at 300 K. The two states' parabolas cross 0.41 eV up, which is the classical barrier to capture without light. Any error in HSE06's gap passes into these energies. Stiff modes rule the phonons' mean energy, so the Huang–Rhys factor is a lower bound. In our tests in GaN, this method's emission peaks were 0.15 to 0.9 eV too low.", "HSE06 often makes so wide a gap too narrow, by a few tenths of an eV or, in the widest, by over 2 eV, so levels may lie further from one edge or both than is given, and one just inside the true gap may be missed. The edges' error also passes into the formation energies of charged states, and of those with a shallow or localised carrier.", "Another form of this crystal is 1 meV per atom lower, so this one may be unstable to a distortion that this supercell can't hold.", "The remaining notes are on the crystal's structure and ground state.", "Another structure of this formula is level with the crystal within the error of its estimate. The estimate rests on a stored DFT result in VASP's r²SCAN, shifted by a fit to the scale of our DFT code's r²SCAN. Only the shift depends on a structure that a learned potential relaxed."]}, "run_times": {"this_property": ["Our DFT code, r²SCAN single point (10 atoms, 144 k-points): 7 s on 4 vCPUs (AMD EPYC).", "Our DFT code, HSE06 single point with band energies (10 atoms, 144 k-points, bands at 1 k-point): 27 s on 16 vCPUs (AMD EPYC).", "Our DFT code, r²SCAN single point with band energies (10 atoms, 225 k-points, bands at 4 k-points): 5 s on 4 vCPUs (AMD EPYC).", "Our DFT code, r²SCAN DFPT Γ-point phonons, permittivity and Born charges with their ground state (10 atoms, 144 k-points, further k-points of its own for the field's response): 15 s on 16 vCPUs (AMD EPYC).", "pydefect, finite-size charge corrections, 23 runs: 2 to 3 s each on 4 vCPUs, summing to 52 s.", "Its runs, timed or not, include those on the perfect crystal, and any on an element, but not those behind its hull of competing phases."]}}